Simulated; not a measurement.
{"formula": "NbNiIr2", "space_group": "P4/mmm", "property": "orbital make-up of the electronic states", "method": {"name": "r²SCAN, with Löwdin's projections of the states", "program": "our DFT code", "known_error": "In our tests on 61 crystals, our DFT code and VASP agreed within 0.05 eV on a centre and 1 point on a share nine times in ten, but another choice of orbitals often changes a share by 10 to 60% of itself, and typically moves a centre by 0.1 eV, or by 0.3 for an early metal's d and 0.7 for a metal's p."}, "notes": ["Our DFT code projects the states on free atoms' orbitals, made orthogonal by Löwdin's method, and our own script averages over energy, so counts and shares are approximate.", "A shell's centre is the mean energy of the middle 80% of its filled states, over all its element's atoms, and its marks are the means around their 10% and 90% points. Its count includes its share of the bonds, so a formally empty shell has one too.", "Energies are from the Fermi level, and states are counted down to −12 eV, or −17 for Nb 4d. A shell may have gaps between its marks, so its centre is a mean and needn't be a level. Weight in a distant band can pull a mark far out, and the centre too.", "Densities of states are of both spins, and are converged to about 5%, except beside narrow peaks and in dips. Those at the Fermi level are averaged over about 0.1 eV, so beside a steep edge they take in its tail.", "The rest of the states lies in shells that aren't named, such as most elements' outer s, or in no orbital, as between the atoms. Most metals' empty p shells aren't projected on, so their neighbours' counts and shares take in part of that weight.", "These states are calculated without spin–orbit coupling, which would split Ir 5d.", "The remaining notes are on the crystal's structure and ground state.", "r²SCAN can give a metal moments that are too large, or that the real one lacks, and can choose the wrong order."], "values": {"filled_shells": {"Nb 4d": {"electrons_per_atom": 4.2, "centre_eV": -3.89, "lower_mark_eV": -6.3, "upper_mark_eV": -1.3}, "Ni 3d": {"electrons_per_atom": 8.7, "centre_eV": -2.3, "lower_mark_eV": -4.4, "upper_mark_eV": -1.0}, "Ir 5d": {"electrons_per_atom": 7.9, "centre_eV": -3.6, "lower_mark_eV": -5.9, "upper_mark_eV": -1.1}}, "states_at_the_fermi_level_per_eV_per_atom": 0.37, "mean_states_per_eV_per_atom_in_ranges_from_the_fermi_level": {"−1.5 to 0 eV": 0.88, "−0.3 to 0 eV": 0.48, "0 to 0.3 eV": 0.41, "0 to 1.5 eV": 0.77}, "shares_at_the_fermi_level_percent": {"Ir 5d": 52, "Ni 3d": 28, "Nb 4d": 13, "the rest": 7}, "states_at_the_fermi_level_per_eV_per_atom_of_its_element": {"Nb 4d": 0.18, "Ni 3d": 0.41, "Ir 5d": 0.39}}, "structure": {"cell": {"a": 3.89, "c": 3.719}, "sites": [["Nb", "1a", 0, 0, 0], ["Ni", "1c", 0.5, 0.5, 0], ["Ir", "2e", 0, 0.5, 0.5]], "relaxed_in": "r²SCAN", "starting_structure": "a calculated one from the Alexandria database"}, "ground_state": {"method": "r²SCAN", "program": "our DFT code", "energy_above_hull_meV_per_atom": 51, "magnetic_order": "ferromagnetic"}, "notes_on_the_results": {"notes": ["Within 1.5 eV of the Fermi level the density of states, per eV and atom and averaged over about 0.1 eV, is highest (1.74) at the lower end of that range. Within 1.5 eV of the Fermi level it is lowest (0.36) at +0.05 eV."]}, "run_times": {"this_property": ["Our DFT code, r²SCAN single point with density of states (4 atoms, 810 k-points, 5,202-point k-mesh for the density of states, spin-polarised): 41 s on 4 vCPUs (AMD EPYC)."]}}